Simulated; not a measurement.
{"formula": "Ba4Ga3Si", "space_group": "Pmm2", "property": "orbital make-up of the electronic states", "method": {"name": "r²SCAN, with Löwdin's projections of the states", "program": "our DFT code", "known_error": "In our tests on 61 crystals, our DFT code and VASP agreed within 0.05 eV on a centre and 1 point on a share nine times in ten, but another choice of orbitals often changes a share by 10 to 60% of itself, and typically moves a centre by 0.1 eV, or by 0.3 for an early metal's d and 0.7 for a metal's p."}, "notes": ["Our DFT code projects the states on free atoms' orbitals, made orthogonal by Löwdin's method, and our own script averages over energy, so counts and shares are approximate.", "A shell's centre is the mean energy of the middle 80% of its filled states, over all its element's atoms, and its marks are the means around their 10% and 90% points. Its count includes its share of the bonds, so a formally empty shell has one too.", "Energies are from the Fermi level, and states are counted down to −17 eV. A shell may have gaps between its marks, so its centre is a mean and needn't be a level. Weight in a distant band can pull a mark far out, and the centre too.", "Densities of states are of both spins, and are converged to about 5%, except beside narrow peaks and in dips. Those at the Fermi level are averaged over about 0.1 eV, so beside a steep edge they take in its tail.", "The rest of the states lies in shells that aren't named, such as most elements' outer s, or in no orbital, as between the atoms. Most metals' empty p shells aren't projected on, so their neighbours' counts and shares take in part of that weight.", "The empty d shell of Ba is projected on for the shares, and not for the counts.", "The d shell of Ba is wide enough to take in part of the neighbours' states, so its weight at the Fermi level can be too high.", "These states are calculated without spin–orbit coupling, which would split Ba 5p."], "caution": "The crystal's structure or ground state is in some doubt; see the notes after the results.", "structure": {"cell": {"a": 4.419, "b": 4.926, "c": 12.806}, "sites": [["Ba", "1a", 0, 0, 0], ["Ba", "1b", 0, 0.5, 0.4952], ["Ba", "1c", 0.5, 0, 0.2687], ["Ba", "1d", 0.5, 0.5, 0.7861], ["Ga", "1a", 0, 0, 0.6962], ["Ga", "1b", 0, 0.5, 0.1925], ["Ga", "1c", 0.5, 0, 0.5844], ["Si", "1d", 0.5, 0.5, 0.0766]], "relaxed_in": "r²SCAN", "starting_structure": "a calculated one from the Alexandria database"}, "values": {"filled_shells": {"Ba 5p": {"electrons_per_atom": 6.0, "centre_eV": -14.09, "lower_mark_eV": -14.4, "upper_mark_eV": -13.8}, "Ga 4s": {"electrons_per_atom": 1.4, "centre_eV": -5.75, "lower_mark_eV": -7.7, "upper_mark_eV": -3.0}, "Ga 4p": {"electrons_per_atom": 2.8, "centre_eV": -1.63, "lower_mark_eV": -7.0, "upper_mark_eV": -0.4}, "Si 3p": {"electrons_per_atom": 3.7, "centre_eV": -1.6, "lower_mark_eV": -5.1, "upper_mark_eV": -0.5}}, "states_at_the_fermi_level_per_eV_per_atom": 0.4, "mean_states_per_eV_per_atom_in_ranges_from_the_fermi_level": {"−1.5 to 0 eV": 0.75, "−0.3 to 0 eV": 0.45, "0 to 0.3 eV": 0.72, "0 to 1.5 eV": 0.79}, "shares_at_the_fermi_level_percent": {"Ba 5d": 48, "Ga 4p": 39, "Si 3p": 4, "Ga 4s": 1, "the rest": 9}, "states_at_the_fermi_level_per_eV_per_atom_of_its_element": {"Ba 5d": 0.38, "Ga 4s": 0.015, "Ga 4p": 0.41, "Si 3p": 0.13}}, "ground_state": {"method": "r²SCAN", "program": "our DFT code", "energy_above_hull_meV_per_atom": 35, "magnetic_order": "antiferromagnetic"}, "notes_on_the_results": {"notes": ["Within 1.5 eV of the Fermi level the density of states, per eV and atom and averaged over about 0.1 eV, is highest (1.20) at +1.05 eV. Within 1.5 eV of the Fermi level it is lowest (0.35) at −0.05 eV.", "The remaining notes are on the crystal's structure and ground state.", "Only some starts reach its moments, and DFT often gives such a metal moments that the real one lacks, so this one's may not be real."]}, "run_times": {"this_property": ["Our DFT code, r²SCAN single point with density of states, 4 runs (16 atoms, 96 k-points, 525-point k-mesh for the density of states, spin-polarised): 3.6 to 5.2 min each on 16 vCPUs (AMD EPYC), summing to 18 min.", "Of these, the runs added for the analysis of the shells (methods run: r²SCAN) used 2.3 vCPU-hours.", "Of these, the runs added for the analysis of the Fermi level (methods run: r²SCAN) used 2.4 vCPU-hours.", "A calculation may also rest on runs that weren't added for it."]}}